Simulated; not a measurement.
{"formula": "NiSi", "space_group": "Pm-3m", "property": "plasma frequency and Fermi velocity", "method": {"name": "r²SCAN", "program": "The DFT code and BoltzTraP2 26.3.1", "known_error": "In our tests on 28 metals, its plasma frequencies missed the measured ones by 13% in the median and were mostly too high, most of all in the magnets Fe and FeSn, at 1.7 and 2.6 times the measured."}, "notes": ["BoltzTraP2 interpolated the bands from 5200 irreducible k-points. The sums over the Fermi surface are at 300 K, without spin–orbit coupling. The plasma frequency is Drude's, unscreened. All electrons are taken to have one mean free path λ, which isn't calculated. Correlations that make electrons heavier are left out."], "values": {"plasma_frequency_eV": 5.91, "rms_fermi_velocity_1e5_m_per_s": 8.29, "resistivity_times_mean_free_path_1e-16_ohm_m2": 12.4}, "measured": ["Measured on NiSi (Pnma): plasma energy 3.8 eV (Drude fit to optical constants)."], "structure": {"cell": {"a": 2.8}, "sites": [["Ni", "1a", 0, 0, 0], ["Si", "1b", 0.5, 0.5, 0.5]], "relaxed_in": "r²SCAN", "starting_structure": "a calculated one from the Materials Cloud three-dimensional crystals database, as copied in the data set Massive Atomic Diversity"}, "ground_state": {"method": "r²SCAN", "program": "dft", "energy_above_hull_meV_per_atom": 239, "magnetic_order": "none"}, "notes_on_the_results": {"notes": ["On their own k-mesh, these sums have 0.21 states per eV and atom at the Fermi level.", "The remaining notes are on the crystal's structure and ground state.", "The crystal lies 239 meV per atom above another structure of this formula, a measured one (COD 2300558) in space group Pnma."]}, "run_times": {"this_property": ["r²SCAN single point with band energies, 10 runs (2 atoms, 2,048 k-points): from 4 s (bands at 140 k-points) to 15 s (bands at 2,600 k-points) on 4 vCPUs (AMD EPYC), summing to 71 s.", "BoltzTraP2, band interpolation and Boltzmann transport, 4 runs (2 atoms, 3 bands): from 7 s (140 irreducible k-points) to 57 s (1,938 irreducible k-points) on 4 vCPUs (AMD EPYC), summing to 86 s.", "BoltzTraP2, band interpolation and Boltzmann transport (2 atoms, 3 bands, 5,200 irreducible k-points): 5.2 min on 32 vCPUs (AMD EPYC).", "Together these used 2.9 vCPU-hours."]}}